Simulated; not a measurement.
{"formula": "Ca3Pd4P4", "space_group": "Immm", "property": "plasma frequency and Fermi velocity", "method": {"name": "r²SCAN", "program": "The DFT code and BoltzTraP2 26.3.1", "known_error": "In our tests on 28 metals, its plasma frequencies missed the measured ones by 13% in the median and were mostly too high, most of all in the magnets Fe and FeSn, at 1.7 and 2.6 times the measured."}, "notes": ["BoltzTraP2 interpolated the bands from 3591 irreducible k-points. The sums over the Fermi surface are at 300 K, without spin–orbit coupling. The plasma frequency is Drude's, unscreened. All electrons are taken to have one mean free path λ, which isn't calculated. Correlations that make electrons heavier are left out."], "structure": {"cell": {"a": 4.08, "b": 4.094, "c": 24.069}, "sites": [["Ca", "2a", 0, 0, 0], ["Ca", "4j", 0.5, 0, 0.3539], ["Pd", "4i", 0, 0, 0.2492], ["Pd", "4j", 0.5, 0, 0.095], ["P", "4i", 0, 0, 0.453], ["P", "4j", 0.5, 0, 0.192]], "relaxed_in": "r²SCAN", "starting_structure": "a calculated one from the Alexandria database"}, "values": {"plasma_frequency_eV": 3.72, "rms_fermi_velocity_1e5_m_per_s": 4.6, "resistivity_times_mean_free_path_1e-16_ohm_m2": 17.0, "lowest_plasma_frequency_eV": 3.37, "highest_plasma_frequency_eV": 4.31, "resistivity_times_mean_free_path_along_best_axis_1e-16_ohm_m2": 12.8, "resistivity_times_mean_free_path_along_worst_axis_1e-16_ohm_m2": 23.1}, "ground_state": {"method": "r²SCAN", "program": "dft", "energy_above_hull_meV_per_atom": 29, "magnetic_order": "none"}, "notes_on_the_results": {"notes": ["The plasma frequency is 4.31 eV along b, 3.39 along c and 3.37 along a, with a root mean square of 3.72. On their own k-mesh, these sums have 0.46 states per eV and atom at the Fermi level.", "The resistivity times λ is 12.8 × 10⁻¹⁶ Ω m² along b, 18.2 along a and 23.1 along c, with a harmonic mean of 17.0.", "The remaining notes are on the crystal's structure and ground state.", "The crystal lies 29 meV per atom above another structure of this formula, one from OQMD in space group Pmmm."]}, "run_times": {"this_property": ["r²SCAN single point with band energies, 11 runs (11 atoms, 240 k-points): from 11 s (bands at 86 k-points) to 30 s (bands at 1,197 k-points) on 16 vCPUs, summing to 3.9 min.", "BoltzTraP2, band interpolation and Boltzmann transport, 4 runs (11 atoms, 6 bands): from 3 s (86 irreducible k-points) to 11 s (1,235 irreducible k-points) on 4 vCPUs (AMD EPYC), summing to 23 s.", "BoltzTraP2, band interpolation and Boltzmann transport (11 atoms, 6 bands, 3,591 irreducible k-points): 64 s on 32 vCPUs (AMD EPYC).", "Together these used 98 vCPU-minutes."]}}